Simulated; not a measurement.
{"property": "adsorption energy", "adsorbate": "Al(NMe2)3", "adsorbate_name": "tris(dimethylamido)aluminium", "adsorbate_formula": "C6H18AlN3", "surface": "Ru(0001), with a full layer of H in fcc hollows", "series": ["Adsorption of compounds of Al on Ru(0001), with a full layer of H in fcc hollows, changing the ligands", "Adsorption of Al(NMe2)3 on Ru(0001), changing how the surface is ended"], "definition": "The energy of the slab with one adsorbate, less those of the relaxed clean slab and the free adsorbate, so that a negative one means binding. It has no zero-point, thermal or spin–orbit term.", "method": "Plane-wave PAW DFT, with a dipole correction and Gaussian smearing of 0.2 eV, extrapolated to none. r²SCAN+rVV10 relaxed the slabs at a cutoff of 570 eV with a shifted 2×2 mesh, and their energies are single points with a shifted 3×3 mesh. rev-vdW-DF2 and vdW-DF2 each relaxed the lowest structure and its references again, with no search of its own (so a looser form may be lower in it) and with the slab scaled to its own lattice, at 510 eV (570 for vdW-DF2). The free adsorbate is in a box, at Γ with 0.01 eV of smearing, relaxed from a conformer that the learned potential OrbMol chose. The DFT code's cutoffs are the middle of a smooth edge, and its single points have its search for lower electronic states. The slab's runs have no spin.", "slab": "The slab was cut from the bulk crystal, with 4 atomic layers. The lowest 2 are held at the bulk's places. Its cell has 64 Ru and 16 H, and one adsorbate on one side, which is 0.99 per nm².", "search": "The learned potential PET-MAD with D3 and another learned potential proposed poses from 240 starts and 48 further moves. DFT took a few steps in 10 trials, and went on to relax 3. The search was for the whole molecule, and didn't look for its reactions, whose products may lie much lower. Starts were put in contact, so a barrier may lie between the gas and a structure here.", "known_errors": "This sort of face wasn't checked against measurements. On others r²SCAN+rVV10 mostly bound small adsorbates too strongly, with mean errors of 23% for atoms, radicals and CO on bare metals, 31% for other molecules there and 41% on bare conducting compounds. Against the RPA on its own structures, on Cu, Ru, Mo and TiN, r²SCAN+rVV10 bound molecules more strongly by 0.42 eV on average (44%, in 38 cases), and atoms and radicals by 0.45 eV (12%, in 17). rev-vdW-DF2 did so by 21% and 13%. In 70 random cases, two searches that were at least as thorough as this one differed by over 0.05 eV in five (by up to 1.2 eV, or about 50%), and in a sixth only one of them found a minimum with the molecule whole. So a lower structure is missed in a few per cent or more. In 25 cases, 1.3 to 2 times the area moved the energy by 0.02 eV on average (1%), and 0.19 at most. On ten metallic faces two more held layers moved CO's and O's energies by 0.06 eV on average (2%), and by 0.13 at most.", "notes": ["The energies count from a single molecule, but its vapour can be largely dimers or larger clusters, from which it would bind less strongly."], "adsorption_energy_eV": {"r²SCAN+rVV10": -1.19, "rev-vdW-DF2": -0.95, "vdW-DF2": -0.84}, "agreement": "The 3 functionals agree on the sign. They span 0.35 eV, or 29% of r²SCAN+rVV10's value.", "in_r²SCAN+rVV10": {"geometry": {"about": "A bond here is a distance within 0.4 Å of the sum of two covalent radii, or 0.3 Å with H.", "binding": "Its Al is bonded to 1 Ru of the surface; 2 of its N are each bonded to 1 Ru of the surface. Within the slab 1 Ru–H bond opened.", "bonds_to_the_surface": {"adsorbate Al (which had bonds to 3 N) to surface Ru (which had 3 H among its neighbours)": {"ang": [2.63], "bond_index_ICOBI": [0.29]}, "adsorbate N (which had bonds to 2 C and 1 Al) to surface Ru (which had 3 H among its neighbours)": {"ang": [2.44, 2.53], "bond_index_ICOBI": [0.29, 0.26]}}, "height_of_its_lowest_Al_over_the_outermost_Ru_ang": 2.5, "its_most_changed_bonds_free_and_adsorbed_ang": {"Al–N": [[1.777, 1.897], [1.777, 1.89], [1.777, 1.811]], "C–N": [[1.447, 1.469], [1.447, 1.466], [1.447, 1.463], [1.447, 1.461]], "C–H": [[1.1, 1.083], [1.1, 1.09], [1.091, 1.098], [1.091, 1.084]]}, "largest_move_in_the_slab_but_for_H_ang": {"Ru": 0.16}, "shortest_distance_to_its_periodic_images_ang": 3.52}, "parts_of_the_energy_eV": {"straining_the_slab": 0.93, "straining_the_adsorbate": 2.04, "between_its_periodic_images_without_the_slab": -0.03, "joining_the_two_in_those_shapes": -4.13}, "rVV10's_term_within_the_whole_eV": -1.05, "bader_charges_e": {"net_on_the_adsorbate's_atoms": 0.46, "at_its_closest_bonds_before_and_after": {"adsorbate Al (which had bonds to 3 N)": [2.46, 2.47], "adsorbate N (which had bonds to 2 C and 1 Al)": [-1.51, -1.32], "surface Ru (which had 3 H among its neighbours)": [0.21, -0.09]}}, "dipole_of_the_free_adsorbate_debye": 0.0, "work_function_clean_and_covered_eV": [5.08, 4.12], "d_band_centre_of_the_clean_site_from_the_fermi_level_eV": {"Ru": -1.82}, "other_relaxed_structures": [{"binding": "No atom of it is within bonding distance of the surface, and it has no ordinary hydrogen bond.", "energy_from_the_same_zero_eV": -1.15}], "structure": {"about": "In Å, from the slab's nearest atom, with z along the outward normal.", "cell_ang": [[10.788, 0.0, 0.0], [-5.394, 9.343, 0.0], [0.0, 0.0, 31.0]], "adsorbate": ["Al 1.27 -0.95 1.29", "C 2.92 -3.35 2.03", "N 2.83 -2.02 1.43", "C 3.96 -1.25 1.97", "H 2.73 -3.30 3.11", "H 2.22 -4.04 1.58", "H 3.92 -3.76 1.88", "H 3.95 -0.22 1.62", "H 4.91 -1.71 1.67", "H 3.91 -1.23 3.06", "C -0.34 -3.37 2.00", "N -0.28 -2.05 1.37", "C -1.39 -1.28 1.94", "H 0.36 -4.06 1.55", "H -1.34 -3.80 1.88", "H -0.13 -3.28 3.07", "H -2.35 -1.74 1.69", "H -1.30 -1.25 3.03", "H -1.41 -0.25 1.58", "C 0.77 1.61 2.69", "N 1.23 0.24 2.65", "C 1.40 -0.29 3.99", "H 0.63 2.01 1.69", "H 1.48 2.26 3.22", "H -0.20 1.70 3.22", "H 1.70 -1.34 3.96", "H 0.47 -0.23 4.58", "H 2.17 0.26 4.56"], "nearest_atoms_of_the_slab": ["H 0.00 0.00 0.00", "H 2.57 -0.05 -0.02", "H 1.28 1.75 -0.25", "H -0.09 -5.28 -0.20", "H 2.64 -5.28 -0.20", "H 5.34 -0.60 -0.23", "H 4.09 -3.02 -0.23", "H -1.57 -3.03 -0.24", "H -2.79 -0.60 -0.23", "H 1.27 -3.03 -0.29", "Ru -0.13 -2.16 -1.06", "Ru 2.67 -2.15 -1.08", "Ru 1.27 0.15 -1.09", "H 4.01 1.76 -0.20", "H -1.46 1.76 -0.21", "H -4.12 -2.94 -0.20", "Ru -1.43 0.18 -1.23", "H -0.06 4.06 -0.18", "Ru 3.99 0.19 -1.23", "H -2.79 -5.28 -0.18", "Ru 1.27 -4.54 -1.23", "Ru 5.33 -2.16 -1.25", "Ru -2.79 -2.16 -1.25", "Ru -0.09 2.54 -1.25", "Ru -1.44 -4.52 -1.23", "Ru 3.99 -4.52 -1.23", "Ru 2.63 2.54 -1.24", "H -4.12 1.72 -0.20"]}}, "as_the_other_functionals_relaxed_it": {"rev-vdW-DF2": {"lattice_longer_by_percent": 0.5, "binding": "Its Al is bonded to 2 Ru of the surface; 1 of its N is bonded to 1 Ru of the surface. Within the slab 1 Ru–H bond opened.", "bond_from_its_Al_to_Ru_ang": 2.65}, "vdW-DF2": {"lattice_longer_by_percent": 3.6, "binding": "No atom of it is within bonding distance of the surface, and it has no ordinary hydrogen bond.", "distance_from_its_H_to_Ru_ang": 3.22}}, "orbital_levels_from_the_vacuum_eV": {"about": "An empty level within 1.2 eV of the vacuum is left out.", "r²SCAN+rVV10": {"free_adsorbate": {"highest_filled": -4.85}}}, "runs_below": "They are those on the slab with its adsorbate, and any that ran out of memory. The references' had like inputs, and are left out with their warnings. The first steps were stopped after six on purpose, which the DFT code can call a failure.", "run_times": ["run in the DFT code that needed more memory, 2 runs: 45 to 547 s each on 8 vCPUs (AMD EPYC).", "relaxations with a learned potential, and not DFT (108 atoms): 36 s on one shared H100.", "search for poses with the learned potential PET-MAD-S 1.6.0 and D3 (108 atoms): 1,140 s on 16 vCPUs (AMD EPYC).", "r²SCAN+rVV10 first steps from several poses in the DFT code, 3 runs (108 atoms): 963 to 1,051 s each on 8 vCPUs (AMD EPYC, Intel Xeon).", "r²SCAN+rVV10 relaxation, 3 runs (108 atoms): 131 to 670 s each on 8 vCPUs (AMD EPYC).", "r²SCAN+rVV10 single point (108 atoms): 657 s on 16 vCPUs (Intel Xeon).", "r²SCAN+rVV10 single point (108 atoms): 1,028 s on 8 vCPUs (Intel Xeon).", "rev-vdW-DF2 relaxation (108 atoms): 299 s on 8 vCPUs (AMD EPYC).", "rev-vdW-DF2 single point (108 atoms): 100 s on 8 vCPUs (AMD EPYC).", "vdW-DF2 relaxation (108 atoms): 1,477 s on 8 vCPUs (AMD EPYC).", "vdW-DF2 single point (108 atoms): 200 s on 16 vCPUs (Intel Xeon)."]}